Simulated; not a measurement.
{"formula": "YbCd3O4", "space_group": "Cmmm", "property": "magnetic ground state among collinear orders", "method": {"name": "r²SCAN", "program": "dft", "known_error": "On compounds of Ce, Yb and the actinides in our tests, it told rightly whether a magnet has a net moment or is an antiferromagnet in 29 of 41, and gave moments to 30 of 43 that have no magnetic order. Its competing phases and elements may have used any of our builds. Put on one zero, their energies agreed within 0.13 meV per atom in nine of ten, but about one magnetic run in fifty ended in another state."}, "notes": ["The moments are spins alone, and a site's is that within a sphere whose radius is about 0.4 of its atom's shortest bond.", "The values with spin–orbit coupling rest on a further run, with no atom moved and the spins started along c. All the others leave it out.", "r²SCAN binds trivalent Yb too weakly, by about 0.6 eV for each Yb atom beyond its usual error, and divalent YbCl₂ by 0.4, in our tests against measurement. It also puts Yb's filled 4f levels too high, which narrows the gap of a compound of divalent Yb or closes it.", "r²SCAN can give a metal moments that are too large, or that the real one lacks, and can choose the wrong order."], "caution": "Some of these results are doubtful; see the notes after them.", "structure": {"cell": {"a": 6.705, "b": 9.497, "c": 3.388}, "sites": [["Yb", "2a", 0, 0, 0], ["Cd", "2b", 0.5, 0, 0], ["Cd", "4f", 0.25, 0.25, 0.5], ["O", "4h", 0.2407, 0, 0.5], ["O", "4i", 0, 0.2495, 0]], "relaxed_in": "r²SCAN", "starting_structure": "a calculated one from the Open Quantum Materials Database"}, "values": {"magnetic_order": "ferromagnetic", "kind_of_order_is_decided_in_this_method": false, "net_moment_μB_per_formula_unit": 0.41, "magnetisation_T": 0.045, "site_moments_μB": {"Yb": 0.41}, "spin_polarisation_at_fermi_level_percent": -90, "with_spin_orbit": {"sizes_of_spin_moments_μB": {"Yb": 0.31}, "net_spin_moment_μB_per_formula_unit": 0.32}, "without_it_on_the_same_k_points": {"sizes_of_spin_moments_μB": {"Yb": 0.42}, "net_spin_moment_μB_per_formula_unit": 0.43}, "list_of_orders": [{"order": "spins opposed in none of the Yb–Yb pairs at 3.39 Å and all at 5.81 Å", "energy_meV_per_magnetic_atom": -1.4}, {"order": "spins opposed in none of the Yb–Yb pairs at 3.39 Å and half at 5.81 Å", "energy_meV_per_magnetic_atom": -0.3}, {"order": "parallel spins", "energy_meV_per_magnetic_atom": 0}, {"order": "spins opposed in half of the Yb–Yb pairs at 3.39 Å and half at 5.81 Å", "energy_meV_per_magnetic_atom": 1.9}, {"order": "spins opposed in all of the Yb–Yb pairs at 3.39 Å and all at 5.81 Å", "energy_meV_per_magnetic_atom": 3.9}]}, "ground_state": {"method": "r²SCAN", "program": "dft", "energy_above_hull_meV_per_atom": 83}, "notes_on_the_results": {"notes": ["By their coarse meshes of k-points, the list's energies can be several meV off.", "The polarisation is averaged over about 0.1 eV, and is negative since it favours the minority spin.", "The magnetic order is undecided, since the lowest states are too close to rank with confidence. One of them has opposed spins and no net moment, and the values are for another.", "This is the lowest state found from eight collinear starts. The list's distances and energies, per Yb, are from rougher runs with fewer k-points, on the structure relaxed from parallel spins. With the full k-points, and relaxed only where that promised a gain, the best other state lies within 0.1 meV per Yb of it. The list leaves out further states, from +4.1 up.", "With an open 4f shell on Yb, the crystal may really have a gap: in our tests r²SCAN left none in NaYbS₂, to which HSE06 gave 2.2 eV."]}}